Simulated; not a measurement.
{"formula": "LaZnSn", "space_group": "P6_3/mmc", "property": "optical response and colour of a metal", "method": {"name": "r²SCAN", "program": "dft", "known_error": "In our tests on 21 metals, its reflectance near 633 nm missed the measured one by 4 percentage points in the median, but by 19 to 28 in copper, TiN and AuAl₂, and in an earlier test by 38 in VN."}, "notes": ["The spectrum is that of independent particles, without local fields or spin–orbit coupling. The free electrons' damping isn't calculated, but taken as 0.1 eV. The transitions between bands are smeared by 0.1 eV, and their lifetimes, which would smooth peaks and dips, are left out.", "A reflectance is a flat surface's at normal incidence, and the colour is that of its mirror reflection in daylight. They and ε are means over polarisations. The film is free-standing and has that mean ε, and the sunlight is AM1.5G. The sphere is far smaller than the wavelength, and a value for a range is a mean over photon energy. The dip is the lowest clear local minimum from 390 to 750 nm, and its place is only rough.", "r²SCAN misplaces the f levels of La, so the transitions from or to them are unreliable.", "The lowest plasmon is taken as the first energy at which ε₁ rises through zero with an ε₂ under 2, or under 5 if that zero is sharp. The strongest peak of energy loss can lie far higher. Over 8 eV ε₁ often grazes zero, so the plasmon can be many eV wide, and another zero could have counted. Its energy hasn't been tested against measurement.", "The remaining notes are on the crystal's structure and ground state.", "A crystal with this formula and space group has been made, but this one began from another, predicted structure, and needn't have the same arrangement of atoms."], "values": {"unscreened_plasma_energy_of_free_electrons_eV": 3.36, "least_unscreened_plasma_energy_over_polarisations_eV": 2.79, "polarisation_of_plasmon_and_onset": "across c", "lowest_plasmon_eV": 12.77, "interband_onset_eV": null, "reflectance_percent": {"450 nm": 44, "550 nm": 40, "633 nm": 45, "650 nm": 48}, "permittivity_at_633_nm": {"ε1": 1.0, "ε2": 13}, "dip_in_reflectance": {"wavelength_nm": 500, "reflectance_percent": 39}, "interband_ε2": {"0.5 eV": 6.7, "0.75 eV": 5.2, "1 eV": 7.9, "1.25 eV": 19, "1.5 eV": 33, "2 eV": 13, "3 eV": 16, "5 eV": 9.0}, "colour_CIELAB": {"L*": 70, "a*": 5, "b*": -2, "C*": 6}, "sunlight_absorbed_by_an_opaque_piece_percent": 52, "daylight_through_a_10_nm_film_percent": 35, "width_of_hyperbolic_range_eV": 0.0, "absorption_of_a_small_sphere_in_water_um2_per_um3": {"400 to 700 nm": 14, "700 to 1350 nm": 3.9}, "mean_interband_ε2_from_800_to_2500_nm": 14}, "structure": {"cell": {"a": 4.504, "c": 9.016}, "sites": [["La", "2a", 0, 0, 0], ["Zn", "2c", "1/3", "2/3", 0.25], ["Sn", "2d", "1/3", "2/3", 0.75]], "relaxed_in": "r²SCAN", "starting_structure": "a calculated one from the Alexandria database"}, "ground_state": {"method": "r²SCAN", "program": "dft", "energy_above_hull_meV_per_atom": 45, "magnetic_order": "none"}, "notes_on_the_results": {"notes": ["The free electrons' plasma energy is 3.36 eV (3.6 across c and 2.8 along c). The plasmon is given for light polarised across c, where the crystal conducts best. That polarisation's ε₁ first rises through zero at 0.76 eV, but with an ε₂ of 8.0 that is too damped to count as a plasmon. The lowest zero that is sharp, or has little loss, is the plasmon at 12.77 eV.", "Up to 8 eV, the mean ε₂ of the transitions between bands has local peaks of 33 at 1.5 eV and 16 at 3.0 eV. For light polarised across c, the ε₂ of the transitions between bands is already over 1 at 0.3 eV, the lowest energy that is looked at, so no onset is given. A clear window, in which it stays under 1 just above the plasmon, is looked for only where the plasmon lies under 5 eV.", "At 633 nm, by axis, ε is −0.15 + 14i across c and 3.3 + 11i along c. Depending on the polarisation, it reflects 48% across c and 40% along c, a contrast of 9 points by the unrounded values.", "The absorption of a small sphere of it in water has no strong, clear peak between 0.5 and 5 eV, but rises to 58 μm² per μm³ by 5 eV. The sphere's plasmon needs ε₁ near −3.5 and a small ε₂.", "From 3.23 eV to 4.14 eV, ε₁ is negative for one polarisation and positive for another, and that is the widest of several such stretches. But to count as hyperbolic it has to be larger in size than ε₂ in both, and no such range is 0.05 eV wide. Within that stretch it comes nearest at 3.88 eV, where ε is −2.0 + 11i across c and 2.2 + 11i along c.", "The remaining notes are on the crystal's structure and ground state.", "The crystal lies 45 meV per atom above another structure of this formula, one from the Materials Project in space group P6_3/mmc too but with its atoms arranged differently."]}, "run_times": {"this_property": ["r²SCAN single point with independent-particle optics (6 atoms, 500 k-points, 106 bands, k·p interpolation between the k-points): 1.7 min on 4 vCPUs (Intel Xeon)."]}}